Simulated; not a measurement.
{"formula": "CuNiF4", "space_group": "P2_1/c", "property": "surface energy and band edges", "of": {"face": "(0 1 0)", "termination": "2 F, with CuNi at 0.93 Å beneath it as cut"}, "method": {"name": "r²SCAN+U (U = 2.4 eV on Ni) on a slab, with HSE06 for the band edges that are marked so", "program": "dft", "known_error": "Magnets with a gap are untested, and on ten faces of other crystals ionisation energies were on average 0.8 eV too low in r²SCAN and 0.4 eV off in HSE06, and up to 1.7 and 1.1 too low. No slab in those tests had a U."}, "notes": ["The slab was started in the crystal's magnetic order, and no other was tried at the face.", "The band edges are the crystal's own, and leave out the face's states in the gap.", "The moments are sizes, for each element's outermost atoms, however deep those lie. Each is within a sphere whose radius is about 0.4 of its atom's shortest bond, so a change in that bond at the face changes the value by that alone.", "The cut breaks 6.9 Cu–F (1.87 Å) and 6.9 Ni–F (2.02 Å) bonds per nm², for the two new faces together.", "With a U, the d or f electrons at a face may have several states, and no other was sought.", "The slab is bare and stoichiometric. A learned potential (PET-OMat) chose its cut and starting positions, from which r²SCAN+U relaxed it, with its middle held. A reconstruction may have been missed.", "The remaining notes are on the crystal's structure and ground state.", "r²SCAN+U can choose the wrong magnetic order, or give one to a crystal that really has none."], "caution": "The crystal's structure or ground state is in some doubt; see the notes after the results.", "structure": {"cell": {"a": 5.467, "b": 4.605, "c": 5.699, "beta": 110.53}, "sites": [["Cu", "2a", 0, 0, 0], ["Ni", "2d", 0.5, 0, 0.5], ["F", "4e", 0.1611, 0.2068, 0.3795], ["F", "4e", 0.3448, 0.696, 0.6621]], "relaxed_in": "r²SCAN+U (U = 2.4 eV on Ni)", "starting_structure": "a guess, made by putting other elements into another crystal's structure, and relaxing or resizing it with learned potentials", "slab": {"atoms": 60, "thickness_A": 23.0, "surface_cell": {"a": 5.47, "b": 5.7, "gamma": 110.5}}}, "values": {"surface_energy_J_per_m2": 0.85, "ionisation_energy_eV": 7.5, "electron_affinity_eV": 6.13, "ionisation_energy_hse06_eV": 9.26, "electron_affinity_hse06_eV": 4.8, "gap_at_face_eV": 1.05, "empty_surface_states_below_conduction_bottom_eV": 0.32, "tensile_surface_stress_averaged_over_directions_N_per_m": 2.1, "outer_atoms_move_out_from_slab_middle_A": {"F": 0.05}, "moment_within_spheres_of_topmost_atoms_μB": {"Cu": 0.76, "Ni": 1.73}, "their_moment_within_spheres_in_the_crystal_μB": {"Cu": 0.76, "Ni": 1.74}}, "ground_state": {"method": "r²SCAN+U", "program": "dft", "energy_above_hull_meV_per_atom": 6, "magnetic_order": "antiferromagnetic"}, "notes_on_the_results": {"notes": ["The remaining notes are on the crystal's structure and ground state.", "The crystal has moments on Cu, which has no U, and in our tests on such compounds the gap in r²SCAN+U was typically a third of HSE06's."]}, "run_times": {"this_property": ["The learned potential PET-OMat, first guess at the structure, which DFT may not use (12 atoms): 14 s on 4 vCPUs (AMD EPYC).", "The learned potential PET-OMat, screening and relaxations of candidate slabs, 3 runs (at most 96 atoms): from 96 s (1 face) to 4.7 min (12 faces) on 16 vCPUs (AMD EPYC), summing to 8.2 min.", "r²SCAN+U relaxation in a fixed cell, 6 runs (spin-polarised, cell with vacuum): from 36 s (24 atoms, 12 k-points, 5 steps) to 1.7 min (48 atoms, 20 k-points, 5 steps) on 16 vCPUs (AMD EPYC), summing to 5.9 min.", "r²SCAN+U single point, 12 runs (spin-polarised): from 10 s (12 atoms, 100 k-points) to 2.4 min (48 atoms, 35 k-points, cell with vacuum) on 16 vCPUs (AMD EPYC), summing to 11 min.", "r²SCAN+U single point, 2 runs (spin-polarised): 29 s (12 atoms, 96 k-points) and 53 s (24 atoms, 9 k-points, cell with vacuum) on 4 vCPUs (AMD EPYC).", "r²SCAN+U single point with band energies, 3 runs (bands at 38 k-points, spin-polarised, cell with vacuum): from 2.1 min (36 atoms, 20 k-points) to 3.8 min (48 atoms, 35 k-points) on 16 vCPUs (AMD EPYC), summing to 9.2 min.", "r²SCAN+U single point with band energies (12 atoms, 75 k-points, bands at 1 k-point, spin-polarised): 21 s on 4 vCPUs (AMD EPYC).", "HSE06 single point with band energies (12 atoms, 75 k-points, bands at 2 k-points, spin-polarised): 44 s on 16 vCPUs (AMD EPYC).", "HSE06 single point, 3 runs (spin-polarised, cell with vacuum): from 96 s (24 atoms, 9 k-points) to 3.0 min (36 atoms, 12 k-points) on 16 vCPUs (AMD EPYC), summing to 6.7 min.", "Together these used 11 vCPU-hours.", "These runs were for 3 cuts of its faces together."]}}